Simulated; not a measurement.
{"formula": "NbS", "space_group": "I4_1md", "property": "relaxed structure and formation energy", "method": {"name": "r²SCAN", "program": "dft", "known_error": "On compounds other than oxides and halides in our tests, it missed measured formation enthalpies by 0.06 eV per atom and volumes by 1.6% on average. Its competing phases and elements may have used any of our builds. Put on one zero, their energies agreed within 0.13 meV per atom in nine of ten, but about one magnetic run in fifty ended in another state."}, "notes": ["A learned potential took the relaxation's first steps, and DFT finished it. No distortion of lower symmetry was looked for, except any that an order of spins or orbitals brings, so the crystal may be unstable against one.", "The hull is built from a list of measured and predicted phases of these elements, in the same method. Most of those were relaxed by a learned potential and then loosely by DFT, which in a few left the potential's cell as it was.", "In our tests the cohesive energies of 22 transition metals missed by 0.4 eV per atom on average, and a compound carries its elements' errors in proportion.", "The states at the Fermi level are averaged over about 0.1 eV.", "The formation energy is relative to bcc Nb and orthorhombic S₈."], "values": {"formation_energy_eV_per_atom": -1.081, "energy_above_hull_meV_per_atom": 71, "cohesive_energy_eV_per_atom": 5.77, "band_gap_eV": 0.0, "states_at_fermi_level_per_eV_per_atom": 0.52, "unenhanced_sommerfeld_coefficient_mJ_per_K2_per_mol_of_atoms": 1.24, "density_g_per_cm3": 6.64, "volume_Å3_per_atom": 15.62, "magnetic_order": "none", "dimensions_of_bonding": 3, "is_polar": true, "nearest_neighbours_Å": {"Nb–S": 2.51}, "neighbours": {"Nb": "6 S (4 at 2.51 and 2 at 2.55 Å) and 8 Nb (4 at 3.28 and 4 at 3.32 Å) [NbS₆ trigonal prism]", "S": "6 Nb (4 at 2.51 and 2 at 2.55 Å)"}, "lowest_mixture_of_other_formulas": [{"formula": "Nb3S4", "space_group": "P6_3/m", "share_of_atoms": 0.768, "formation_energy_eV_per_atom": -1.303, "structure_is_from": "the Materials Project"}, {"formula": "Nb14S5", "space_group": "Pnma", "share_of_atoms": 0.232, "formation_energy_eV_per_atom": -0.649, "structure_is_from": "the Materials Project"}], "energy_above_that_mixture_meV_per_atom": 71}, "measured": ["Measured on NbS (P-6m2): volume 15.55 Å³/atom (diffraction)."], "structure": {"cell": {"a": 3.323, "c": 11.313}, "sites": [["Nb", "4a", 0, 0, 0], ["S", "4a", 0, 0, 0.4209]], "relaxed_in": "r²SCAN", "before_relaxation": {"source": "a calculated one from the Alexandria database", "space_group": "I4_1md", "cell": {"a": 3.337, "c": 11.378}, "sites": [["Nb", "4a", 0, 0, 0], ["S", "4a", 0, 0, 0.4209]]}}, "notes_on_the_results": {"notes": ["Through its 6 S, Nb shares faces with 2 Nb, edges with 6 Nb, and corners with 12 Nb (Nb–S–Nb 134 to 138°).", "Another structure of this formula, a measured one (COD 1539266) in space group P6_3/mmc, lies 8 meV per atom above the crystal.", "No lower state came from starting with parallel or opposed spins."]}, "run_times": {"relaxation_and_ground_state": ["The learned potential PET-MAD, first guess at the structure, which DFT may not use (4 atoms): 10 s on 4 vCPUs (AMD EPYC).", "r²SCAN single point, 11 runs: from 5 s (4 atoms, 512 k-points, light settings) to 17 s (8 atoms, 288 k-points, spin-polarised, light settings) on 4 vCPUs (AMD EPYC), summing to 1.9 min.", "r²SCAN relaxation (4 atoms, 576 k-points, 6 steps): 10 s on 4 vCPUs (AMD EPYC).", "r²SCAN relaxation (4 atoms, 3,200 k-points, 5 steps): 10 s on 16 vCPUs (AMD EPYC).", "r²SCAN single point with band energies (4 atoms, 800 k-points, bands at 278 k-points): 15 s on 4 vCPUs (AMD EPYC).", "Together these used 13 vCPU-minutes."]}}